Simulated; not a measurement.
{"formula": "BaSrBi", "space_group": "P4/nmm", "property": "plasma frequency and Fermi velocity", "method": {"name": "r²SCAN+rVV10", "program": "The DFT code and BoltzTraP2 26.3.1", "known_error": "In our tests on 28 metals, its plasma frequencies missed the measured ones by 13% in the median and were mostly too high, most of all in the magnets Fe and FeSn, at 1.7 and 2.6 times the measured."}, "notes": ["BoltzTraP2 interpolated the bands from 728 irreducible k-points. The sums over the Fermi surface are at 300 K, without spin–orbit coupling. The plasma frequency is Drude's, unscreened. All electrons are taken to have one mean free path λ, which isn't calculated. Correlations that make electrons heavier are left out.", "These are the figures of the magnetic order that is given, and can change much with that order."], "caution": "Some of these results are doubtful; see the notes after them.", "values": {"plasma_frequency_eV": 0.24, "rms_fermi_velocity_1e5_m_per_s": 1.94, "resistivity_times_mean_free_path_1e-16_ohm_m2": null, "lowest_plasma_frequency_eV": 0.16, "highest_plasma_frequency_eV": 0.27, "resistivity_times_mean_free_path_along_best_axis_1e-16_ohm_m2": null, "resistivity_times_mean_free_path_along_worst_axis_1e-16_ohm_m2": null}, "structure": {"origin_choice": 2, "cell": {"a": 5.136, "c": 9.525}, "sites": [["Ba", "2c", 0.25, 0.25, 0.3544], ["Sr", "2a", 0.75, 0.25, 0], ["Bi", "2c", 0.25, 0.25, 0.7406]], "relaxed_in": "r²SCAN+rVV10", "starting_structure": "a calculated one from the Alexandria database"}, "ground_state": {"method": "r²SCAN+rVV10", "program": "dft", "energy_above_hull_meV_per_atom": 45, "magnetic_order": "antiferromagnetic"}, "notes_on_the_results": {"notes": ["The plasma frequency is 0.27 eV in the ab plane and 0.16 along c, with a root mean square of 0.24. On their own k-mesh, these sums have 0.025 states per eV and atom at the Fermi level.", "The resistivity times λ is 1600 × 10⁻¹⁶ Ω m² in the ab plane and 3000 along c, with a harmonic mean of 1900. A product of over 999 isn't given as a value, since it is only rough, and the k-mesh's noise can make it far too low.", "A plasma frequency under 0.2 eV may be mostly the k-mesh's noise.", "In this method it has few carriers, whose number rests on a slight overlap of the bands, so these figures are only rough.", "The remaining notes are on the crystal's structure and ground state.", "The crystal lies 45 meV per atom above another structure of this formula, one from our own calculations in space group I4/mmm.", "DFT often gives a metal weak moments that the real one lacks, so this one's may not be real.", "The ground state's bands, in r²SCAN+rVV10, touch or overlap only slightly, and that functional can close a real gap.", "Spin–orbit coupling takes the ground state's density of states at the Fermi level from 0.04 to 0.13 per eV per atom."]}, "run_times": {"this_property": ["r²SCAN+rVV10 single point with band energies, 9 runs (12 atoms, 196 k-points, spin-polarised): from 17 s (bands at 30 k-points) to 78 s (bands at 728 k-points) on 16 vCPUs (AMD EPYC), summing to 6.7 min.", "BoltzTraP2, band interpolation and Boltzmann transport, 5 runs (12 atoms, 12 bands): from 2 s (30 irreducible k-points) to 6 s (728 irreducible k-points) on 4 vCPUs (AMD EPYC), summing to 17 s.", "Together these used 1.8 vCPU-hours."]}}